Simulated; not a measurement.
{"formula": "Y7IrS5", "space_group": "Cmc2_1", "property": "magnetic ground state among collinear orders", "method": {"name": "r²SCAN", "program": "dft", "known_error": "On metals with no moment on V to Ni or in an f shell in our tests, it told rightly whether a magnet has a net moment or is an antiferromagnet in 4 of 7, gave moments to 7 of 18 that have no magnetic order, and made weak magnets' moments several times too large. Its competing phases and elements may have used any of our builds. Put on one zero, their energies agreed within 0.13 meV per atom in nine of ten, but about one magnetic run in fifty ended in another state."}, "notes": ["The moments are spins alone, and a site's is that within a sphere whose radius is about 0.4 of its atom's shortest bond.", "A label such as Y4 counts that element's sites, in the structure's order.", "The values with spin–orbit coupling rest on a further run, with no atom moved and the spins started along c. All the others leave it out."], "caution": "Some of these results are doubtful; see the notes after them.", "values": {"magnetic_order": "ferromagnetic", "kind_of_order_is_decided_in_this_method": false, "net_moment_μB_per_formula_unit": 0.32, "magnetisation_T": 0.013, "site_moments_μB": {"Y4": 0.03, "Y5": 0.03, "Ir": 0.03}, "spin_polarisation_at_fermi_level_percent": -2, "with_spin_orbit": {"net_spin_moment_μB_per_formula_unit": 0.34}, "without_it_on_the_same_k_points": {"net_spin_moment_μB_per_formula_unit": 0.33}}, "structure": {"cell": {"a": 3.858, "b": 12.922, "c": 23.509}, "sites": [["Y", "4a", 0, 0.041, 0], ["Y", "4a", 0, 0.1293, 0.2827], ["Y", "4a", 0, 0.1469, 0.7115], ["Y", "4a", 0, 0.2985, 0.0696], ["Y", "4a", 0, 0.3126, 0.9286], ["Y", "4a", 0, 0.3965, 0.3664], ["Y", "4a", 0, 0.4194, 0.6412], ["Ir", "4a", 0, 0.3054, 0.4881], ["S", "4a", 0, 0.043, 0.3887], ["S", "4a", 0, 0.0573, 0.6071], ["S", "4a", 0, 0.2165, 0.177], ["S", "4a", 0, 0.2335, 0.8194], ["S", "4a", 0, 0.4887, 0.2509]], "relaxed_in": "r²SCAN", "starting_structure": "a calculated one from the Alexandria database"}, "ground_state": {"method": "r²SCAN", "program": "dft", "energy_above_hull_meV_per_atom": 2}, "notes_on_the_results": {"notes": ["The polarisation is averaged over about 0.1 eV, and is negative since it favours the minority spin.", "The magnetic order is undecided, since a rougher run with opposed spins, which are slight within the atomic spheres, ended near or below parallel spins and wasn't followed up. The values are for the lowest of the other states. DFT often gives a metal weak moments that the real one lacks, so this one's may not be real.", "No state is clearly lower than this one, of those found from 13 collinear starts. One rougher run, whose opposed spins are slight within the atomic spheres, ended 0.8 meV per magnetic atom below parallel spins, and isn't counted among the other states. The atoms that count as magnetic here are 3/7 of the Y and all of the Ir."]}}